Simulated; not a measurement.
{"formula": "BeSnAs2", "space_group": "I-42d", "property": "point defect", "of": {"defect": "interstitial As"}, "method": {"name": "HSE06 supercell at one k-point, with the atoms held where r²SCAN left them after a search in PBEsol, and corrected for its size", "program": "VASP 6.6.1, with our DFT code for the band gap and the permittivities, our DFT code for the step to the valence-band top, and pydefect 0.10.1 for the correction", "known_error": "This sort of defect wasn't checked systematically, but donors' levels deeper than 0.1 eV were 0.3 eV from measured ones on average, and anion vacancies' 0.5 eV. Any check of this hybrid's levels against measurement, here or in the notes, used r²SCAN's step from the supercell's highest filled level to the valence-band top. None was repeated with the hybrid's own step, which is used here. That step is calculated in our DFT code, and is taken to be the same in VASP."}, "notes": ["Charges from +3 to −3 were calculated, in a supercell of 48 atoms whose images lie 10.5 Å apart. There, at one mean-value k-point, away from Γ, VASP relaxed 24 defect structures with PBEsol, and then, with r²SCAN, the best at each charge that the defect held. A relaxation stops, often at its first step in the second functional, once it is predicted to gain under 4 meV more in the first or 8 meV in the second, and that gain is counted. One that runs out of steps may have up to 50 meV left. The size correction (after Kumagai and Oba) uses a static permittivity of 13.2 to 13.3 by axis.", "Each charge's spin was chosen in PBEsol, at a k-point that splits degenerate levels, so a higher one may be the true one. Only its likeliest places were calculated, so a lower one may have been missed. Only the nearest neighbours are listed, so longer bonds may be left out.", "The remaining notes are on the crystal's structure and ground state.", "With spin–orbit coupling a gap in r²SCAN is usually too narrow, so it needn't be nearer the real one than the gap without."], "structure": {"cell": {"a": 5.613, "c": 11.295}, "sites": [["Be", "4a", 0, 0, 0], ["Sn", "4b", 0, 0, 0.5], ["As", "8d", 0.1974, 0.25, 0.125]], "relaxed_in": "r²SCAN", "starting_structure": "a calculated one from the Materials Project"}, "values": {"host_band_gap_eV": 1.33, "stable_charges": [1, 0, -1], "transition_levels": [{"charges": "+1/0", "above_valence_band_eV": 0.27, "below_conduction_band_eV": 1.07}, {"charges": "0/-1", "above_valence_band_eV": 0.71, "below_conduction_band_eV": 0.63}]}, "ground_state": {"method": "r²SCAN", "program": "our DFT code", "energy_above_hull_meV_per_atom": 0, "magnetic_order": "none"}, "notes_on_the_results": {"notes": ["VASP then ran HSE06 on five of the defect's structures and on the perfect cell, with the atoms held. Those are the states that were stable in r²SCAN or might become so, and the hybrid hasn't tested any other charge. The valence-band top is the perfect cell's highest level, moved by HSE06's own step from its k-point to the true top, and the gap of 1.3 eV is HSE06's by our DFT code. These values leave out spin–orbit coupling, which narrows the ground state's gap by 0.11 eV. The step from the perfect cell's highest filled level to the valence-band top is 0.62 eV, by two HSE06 runs in our DFT code on r²SCAN's structures: the perfect supercell at its one k-point, and the crystal's own cell on a k-mesh. Having only one k-point shifts that level, usually downwards through the exact exchange, and counting the step from it cancels that error.", "As the Fermi level rises through the gap, the defect's charge goes from +1 to 0, then −1. (+1/0) lies 0.27 eV above the valence-band top and 1.07 eV below the conduction-band bottom. (0/−1) lies 0.71 eV above the valence-band top and 0.63 eV below the conduction-band bottom.", "Counting from the valence-band top, the study from r²SCAN's energies, in the same gap, has (+2/+1) at 0.02 eV; (+1/0) at 0.25 eV; (0/−1) at 0.67 eV.", "At a charge of −1, it has 1 Be at 2.38 Å, 1 As at 2.40 Å and 3 Sn at 2.44 to 3.24 Å, and one As atom has moved 0.8 Å away from it. At a charge of 0, with one unpaired electron and 42% of the atoms' spin on one As, it has 2 As at 2.38 to 2.85 Å, 1 Be at 2.46 Å and 1 Sn at 2.48 Å, and one As atom has moved 0.8 Å away from it. At a charge of +1, it has 2 As at 2.36 to 2.64 Å, 1 Be at 2.46 Å and 1 Sn at 2.55 Å, and one As atom has moved 0.8 Å away from it.", "The remaining notes are on the crystal's structure and ground state.", "At its size, the gap in r²SCAN is typically 20 to 40% too narrow, by our tests, and can be under half the real one."]}, "run_times": {"this_property": ["Our DFT code, r²SCAN single point (8 atoms, 75 k-points): 9 s on 4 vCPUs (Intel Xeon Platinum 8375C).", "Our DFT code, HSE06 single point with band energies, 2 runs (8 atoms, 75 k-points, bands at 1 k-point): 29 s each on 16 vCPUs.", "Our DFT code, r²SCAN single point with band energies (8 atoms, 5×5×5 k-mesh, bands at 4 k-points): 6 s on 4 vCPUs (AMD EPYC).", "Our DFT code, r²SCAN DFPT Γ-point phonons, permittivity and Born charges with their ground state (8 atoms, 147 k-points, 8×8×8 k-mesh for the density and further k-points of its own for the field's response): 5.8 min on 4 vCPUs (Intel Xeon Platinum 8375C).", "pydefect, finite-size charge corrections, 31 runs: 1 to 4 s each on 4 vCPUs (AMD EPYC), summing to 70 s.", "Our DFT code, HSE06 single point of the perfect supercell for the step to the valence-band top (48 atoms, 1 k-point): 18 s on 16 vCPUs (Intel Xeon).", "Our DFT code, HSE06 single point with band edges for the step to the valence-band top (8 atoms, 125 k-points): 18 s on 16 vCPUs (Intel Xeon).", "Its runs, timed or not, include those on the perfect crystal, and the semilocal search for the defect's structures."]}}